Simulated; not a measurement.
{"formula": "Ti7Bi2", "space_group": "P-62m", "property": "electric field gradients and quadrupole couplings", "method": {"name": "r²SCAN", "program": "dft", "known_error": "In our tests on 74 crystals, none a known magnet or with a U, 83 quadrupole couplings lay typically 10% from the measured ones, but small ones can be far off, and in four salts with nearly degenerate d orbitals Fe's Mössbauer splittings were mostly 1.6 to 3 times too large."}, "notes": ["The gradients are for atoms at rest. Vzz is the tensor's principal value of largest size. A coupling is the size of eQVzz/h, for the isotope's tabulated quadrupole moment Q (Stone, IAEA, INDC(NDS)-0833, 2021, and for Bi arXiv:2503.19488). A site's number counts its element's sites in the structure's order. The gradients are calculated with harder PAW data than usual, which can change the gradients at elements other than Bi by about a tenth.", "Spin–orbit coupling is left out, which can move the gradients at and beside Bi. In our tests it moved some heavy elements' by next to nothing, and Bi's in Bi₂Se₃ by over half."], "caution": "Some of these results are doubtful; see the notes after them.", "values": {"sites": {"Ti1": {"Vzz_1e21_V_per_m2": 2.36, "asymmetry": 0.15, "isotope": "49Ti", "quadrupole_coupling_size_MHz": 14.1, "highest_NQR_line_MHz": 3.01}, "Ti2": {"Vzz_1e21_V_per_m2": -3.93, "asymmetry": 0.31, "isotope": "49Ti", "quadrupole_coupling_size_MHz": 23.5, "highest_NQR_line_MHz": 4.98}, "Ti3": {"Vzz_1e21_V_per_m2": -1.14, "asymmetry": 0.44, "isotope": "49Ti", "quadrupole_coupling_size_MHz": 6.83, "highest_NQR_line_MHz": 1.43}, "Bi": {"Vzz_1e21_V_per_m2": 12.7, "asymmetry": 0.08, "Vzz_axis": "along c", "isotope": "209Bi", "quadrupole_coupling_size_MHz": 130, "highest_NQR_line_MHz": 21.6}}}, "structure": {"cell": {"a": 7.382, "c": 3.693}, "sites": [["Ti", "1a", 0, 0, 0], ["Ti", "3f", 0.384, 0, 0], ["Ti", "3g", 0.7621, 0, 0.5], ["Bi", "2d", "1/3", "2/3", 0.5]], "relaxed_in": "r²SCAN", "starting_structure": "a calculated one from the Open Quantum Materials Database"}, "ground_state": {"method": "r²SCAN", "program": "dft", "energy_above_hull_meV_per_atom": 90, "magnetic_order": "ferrimagnetic", "kind_of_order_is_decided_in_this_method": false}, "notes_on_the_results": {"notes": ["By Löwdin's projections, Bi's p orbital along the axis of Vzz holds 1.27 electrons, and the two across it 1.34 each on average. These counts move charge from anions to cations, so they compare only between sites with like neighbours, and to about 0.03 electron. In our tests an imbalance of under 0.2 electron followed the gradient poorly.", "At Ti1, Ti2 and Ti3, a coarser mesh of k-points may change the gradient by up to a quarter, or by 0.04 × 10²¹ V/m² where it is small.", "The gradients are those of the magnetic state, whose order, uneven filling of the orbitals or slight distortion can give a site a gradient or an asymmetry that the structure's symmetry forbids. Where it makes a site's atoms differ, the largest is given. Vzz runs from −3.93 to −3.75 at Ti2 and from −1.14 to −0.80 at Ti3. An NQR line leaves out the hyperfine field of that order, which would split it.", "The remaining notes are on the crystal's structure and ground state.", "DFT often gives a metal weak moments that the real one lacks, so this one's may not be real.", "In its magnetic order, a distortion shifts atoms by up to 0.02 Å, which is averaged out in the structure that is given."]}, "run_times": {"this_property": ["r²SCAN single point with electric field gradients, 2 runs (9 atoms, spin-polarised, 800 eV cutoff): 3.7 min (1,120 k-points) and 4.7 min (2,304 k-points) on 16 vCPUs (AMD EPYC).", "r²SCAN single point (9 atoms, 540 k-points, spin-polarised): 69 s on 16 vCPUs (AMD EPYC).", "Together these used 2.5 vCPU-hours."]}}